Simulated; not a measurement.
{"formula": "SnO2Se2Cl8", "space_group": "C2/c", "property": "relaxed structure and formation energy", "method": {"name": "r²SCAN+rVV10", "program": "dft", "known_error": "On crystals of molecules or chains in our tests, it missed measured formation enthalpies by 0.07 eV per atom and volumes by 3% on average. Its competing phases and elements may have used any of our builds. Put on one zero, their energies agreed within 0.13 meV per atom in nine of ten, but about one magnetic run in fifty ended in another state."}, "notes": ["A learned potential took the relaxation's first steps, and DFT finished it. No distortion of lower symmetry was looked for, except any that an order of spins or orbitals brings, so the crystal may be unstable against one.", "The values with spin–orbit coupling rest on a further run, with no atom moved. All the others leave it out.", "The hull is built from a list of measured and predicted phases of these elements, in the same method. Most of those were relaxed by a learned potential and then loosely by DFT, which in a few left the potential's cell as it was.", "The cohesive energy is relative to free atoms, and not to free molecules.", "A label such as Cl1 counts that element's sites, in the structure's order.", "Our list of phases has no other structure of this formula, so none was compared.", "In a crystal of molecules, the gap in r²SCAN+rVV10 was typically 35 to 45% narrower than by G₀W₀ in our tests."], "structure": {"cell": {"a": 9.008, "b": 9.114, "c": 16.204, "beta": 94.36}, "sites": [["Sn", "4e", 0, 0.1966, 0.25], ["O", "8f", 0.0001, 0.0169, 0.3371], ["Se", "8f", 0.1597, 0.0666, 0.8684], ["Cl", "8f", 0.0102, 0.366, 0.3617], ["Cl", "8f", 0.0661, 0.2488, 0.9329], ["Cl", "8f", 0.2378, 0.0606, 0.4772], ["Cl", "8f", 0.2681, 0.1631, 0.2578]], "relaxed_in": "r²SCAN+rVV10", "before_relaxation": {"source": "a calculated one from the Materials Project", "space_group": "C2/c", "cell": {"a": 9.731, "b": 9.626, "c": 16.848, "beta": 95.58}, "sites": [["Sn", "4e", 0, 0.1994, 0.25], ["O", "8f", 0.005, 0.0231, 0.3368], ["Se", "8f", 0.1559, 0.0575, 0.8665], ["Cl", "8f", 0.0029, 0.3605, 0.3581], ["Cl", "8f", 0.0688, 0.2358, 0.9255], ["Cl", "8f", 0.2369, 0.0559, 0.4745], ["Cl", "8f", 0.249, 0.1596, 0.2594]]}}, "values": {"formation_energy_eV_per_atom": -0.86, "energy_above_hull_meV_per_atom": 0, "cohesive_energy_eV_per_atom": 2.79, "band_gap_eV": 3.14, "gap_is_direct": false, "least_direct_gap_eV": 3.27, "density_g_per_cm3": 2.97, "volume_Å3_per_atom": 25.51, "magnetic_order": "none", "formation_energy_with_spin_orbit_eV_per_atom": -0.857, "band_gap_with_spin_orbit_eV": 3.13, "least_direct_gap_with_spin_orbit_eV": 3.25, "dimensions_of_bonding": 0, "is_polar": false, "nearest_neighbours_Å": {"O–Se": 1.67, "Sn–O": 2.16, "Se–Cl": 2.17, "Sn–Cl": 2.38}, "neighbours": {"Sn": "2 O at 2.16 Å and 4 Cl (2 at 2.38 and 2 at 2.43 Å) [SnO₂Cl₄ octahedron, angles 82 to 99°]", "O": "1 Se at 1.67 Å and 1 Sn at 2.16 Å (Se–O–Sn 120°)", "Se": "1 O at 1.67 Å and 2 Cl at 2.17 and 2.18 Å [SeOCl₂ trigonal pyramid]", "Cl1 and Cl4": "1 Sn at 2.38 to 2.43 Å", "Cl2 and Cl3": "1 Se at 2.17 to 2.18 Å"}, "lowest_mixture_of_other_formulas": [{"formula": "SnSe2Cl12", "space_group": "Fdd2", "share_of_atoms": 0.769, "formation_energy_eV_per_atom": -0.76, "structure_is_by_analogy": true}, {"formula": "Sn(SeO3)2", "space_group": "P2_1/c", "share_of_atoms": 0.231, "formation_energy_eV_per_atom": -1.186, "structure_is_from": "the Materials Project"}], "energy_above_that_mixture_meV_per_atom": -1}, "notes_on_the_results": {"notes": ["Through its 2 O and 4 Cl, Sn shares corners with 2 Se. Through its 1 O and 2 Cl, Se shares a corner with 1 Sn.", "The strongest bonds, judged by their lengths, form separate SnO₂Se₂Cl₈ groups, and the shortest contact between those is Se–Cl at 3.23 Å.", "The formation energy is relative to grey Sn, O₂ molecules, trigonal Se and Cl₂ molecules.", "No moments survive from a start with parallel spins.", "The band gap is indirect, from a point near k = (0.74, 0, −0.23) to Γ. The least direct gap lies at Γ. Here k is in the reciprocal axes of the conventional cell."]}, "run_times": {"relaxation_and_ground_state": ["r²SCAN+rVV10 single point (26 atoms, 16 k-points, spin-polarised): 11 s on 16 vCPUs (AMD EPYC).", "r²SCAN+rVV10 single point (26 atoms, 9 k-points): 10 s on 4 vCPUs (AMD EPYC).", "r²SCAN+rVV10 relaxation, 2 runs (26 atoms): 13 s (72 k-points, 2 steps) and 26 s (16 k-points, 11 steps) on 16 vCPUs (AMD EPYC).", "r²SCAN+rVV10 single point with band energies, 2 runs (26 atoms, 16 k-points): 14 s (bands at 21 k-points) and 22 s (bands at 51 k-points) on 16 vCPUs (AMD EPYC).", "r²SCAN+rVV10+SOC single point with band energies (26 atoms, 9 k-points, bands at 12 k-points): 20 s on 16 vCPUs (AMD EPYC).", "Together these used 29 vCPU-minutes."]}}